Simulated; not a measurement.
{"formula": "C10H18Cl2CoN6", "space_group": "P-1", "property": "orbital make-up of the electronic states", "method": {"name": "r²SCAN+rVV10, with Löwdin's projections of the states", "program": "our DFT code", "known_error": "In our tests on 61 crystals, our DFT code and VASP agreed within 0.05 eV on a centre and 1 point on a share nine times in ten, but another choice of orbitals often changes a share by 10 to 60% of itself, and typically moves a centre by 0.1 eV, or by 0.3 for an early metal's d and 0.7 for a metal's p."}, "notes": ["Our DFT code projects the states on free atoms' orbitals, made orthogonal by Löwdin's method, and our own script averages over energy, so counts and shares are approximate.", "A shell's centre is the mean energy of the middle 80% of its filled states, over all its element's atoms, and its marks are the means around their 10% and 90% points. Its count includes its share of the bonds, so a formally empty shell has one too.", "Energies are from the valence-band top, and states are counted down to −12 eV. A shell may have gaps between its marks, so its centre is a mean and needn't be a level. Weight in a distant band can pull a mark far out, and the centre too.", "The shares of the highest filled and the lowest empty state are means over any states that are degenerate with them. Those within 0.3 eV can differ, since a flatter band nearby can outweigh that state.", "The rest of the states lies in shells that aren't named, such as most elements' outer s, or in no orbital, as between the atoms. Most metals' empty p shells aren't projected on, so their neighbours' counts and shares take in part of that weight.", "The remaining notes are on the crystal's structure and ground state.", "Without a U, the gap in r²SCAN+rVV10 of a compound with moments on an open d shell can be several times too narrow.", "r²SCAN+rVV10 can choose the wrong magnetic order, or give one to a crystal that really has none."], "caution": "Some of these results are doubtful; see the notes after them.", "structure": {"cell": {"a": 9.063, "b": 8.938, "c": 9.884, "alpha": 93.9, "beta": 105.96, "gamma": 108.68}, "sites": [["Co", "2i", 0.1436, 0.2677, 0.3418], ["C", "2i", 0.0436, 0.9367, 0.1595], ["C", "2i", 0.1197, 0.7739, 0.4507], ["C", "2i", 0.1281, 0.8415, 0.1237], ["C", "2i", 0.1359, 0.1067, 0.8694], ["C", "2i", 0.1614, 0.7201, 0.5903], ["C", "2i", 0.2794, 0.6322, 0.7821], ["C", "2i", 0.2941, 0.9349, 0.1761], ["C", "2i", 0.2915, 0.6681, 0.6501], ["C", "2i", 0.3843, 0.5723, 0.891], ["C", "2i", 0.4419, 0.9003, 0.1695], ["N", "2i", 0.0611, 0.6819, 0.0503], ["N", "2i", 0.0733, 0.7146, 0.6812], ["N", "2i", 0.1527, 0.0804, 0.2309], ["N", "2i", 0.1462, 0.6598, 0.7957], ["N", "2i", 0.3031, 0.0767, 0.2401], ["N", "2i", 0.4197, 0.6649, 0.5974], ["H", "2i", 0.023, 0.6772, 0.3688], ["H", "2i", 0.0634, 0.3575, 0.9852], ["H", "2i", 0.0981, 0.6073, 0.1145], ["H", "2i", 0.1094, 0.6605, 0.8869], ["H", "2i", 0.1662, 0, 0.8511], ["H", "2i", 0.2274, 0.8125, 0.4148], ["H", "2i", 0.1792, 0.1873, 0.7988], ["H", "2i", 0.0768, 0.8742, 0.4581], ["H", "2i", 0.2026, 0.166, 0.9801], ["H", "2i", 0.3414, 0.5546, 0.9836], ["H", "2i", 0.4079, 0.1731, 0.3035], ["H", "2i", 0.3867, 0.4588, 0.8446], ["H", "2i", 0.3904, 0.6615, 0.4901], ["H", "2i", 0.452, 0.7976, 0.2203], ["H", "2i", 0.4491, 0.5658, 0.617], ["H", "2i", 0.437, 0.8725, 0.0584], ["H", "2i", 0.4466, -0.0032, 0.7767], ["H", "2i", 0.5113, 0.656, 0.928], ["Cl", "2i", 0.2699, 0.4788, 0.2468], ["Cl", "2i", 0.2783, 0.261, 0.5653]], "relaxed_in": "r²SCAN+rVV10", "starting_structure": "a measured one from the Crystallography Open Database"}, "values": {"filled_shells": {"Co 3d": {"electrons_per_atom": 7.3, "centre_eV": -2.1, "lower_mark_eV": -4.7, "upper_mark_eV": -0.1}, "C 2p": {"electrons_per_atom": 2.8, "centre_eV": -5.49, "lower_mark_eV": -9.0, "upper_mark_eV": -1.7}, "N 2p": {"electrons_per_atom": 3.6, "centre_eV": -5.89, "lower_mark_eV": -10.0, "upper_mark_eV": -1.2}, "H 1s": {"electrons_per_atom": 0.6, "centre_eV": -6.09, "lower_mark_eV": -9.5, "upper_mark_eV": -3.8}, "Cl 3p": {"electrons_per_atom": 5.6, "centre_eV": -2.51, "lower_mark_eV": -4.0, "upper_mark_eV": -1.2}}, "shares_within_0.3_eV_of_the_valence_band_top_percent": {"Co 3d": 55, "C 2p": 16, "N 2p": 15, "Cl 3p": 10, "H 1s": 2, "the rest": 2}, "shares_within_0.3_eV_of_the_conduction_band_bottom_percent": {"Co 3d": 78, "Cl 3p": 9, "C 2p": 5, "N 2p": 1, "H 1s": 1, "the rest": 5}, "shares_of_the_highest_filled_state_percent": {"Co 3d": 57, "C 2p": 16, "N 2p": 15, "Cl 3p": 10, "H 1s": 1, "the rest": 2}, "shares_of_the_lowest_empty_state_percent": {"Co 3d": 79, "Cl 3p": 9, "C 2p": 5, "N 2p": 1, "H 1s": 1, "the rest": 5}}, "ground_state": {"method": "r²SCAN+rVV10", "program": "our DFT code", "energy_above_hull_meV_per_atom": 156, "magnetic_order": "antiferromagnetic"}, "notes_on_the_results": {"notes": ["What a shell has below the lowest energy that is counted, as in the 2s bands of N, O and F, is left out, so its count can be short. That limit may run through a band here, so the marks and centres of N 2p may depend on it.", "The remaining notes are on the crystal's structure and ground state.", "Its volume ends 6% smaller than in the measured structure from which it began. The calculation leaves out thermal and zero-point expansion."]}, "run_times": {"this_property": ["Our DFT code, r²SCAN+rVV10 single point with density of states (74 atoms, 3×3×3 k-mesh, 294-point k-mesh for the density of states, spin-polarised): 25 min on 16 vCPUs (Intel Xeon)."]}}